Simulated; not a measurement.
{"formula": "Hg3(BO3)2", "space_group": "R-3c", "property": "infrared spectrum", "method": {"name": "r²SCAN+rVV10, from the harmonic vibrations at Γ and the Born charges, with the response to a field in r²SCAN", "program": "dft", "known_error": "In our tests of r²SCAN on 200 measured infrared and Raman lines of 41 crystals, half of the frequencies were within 1.6% and nine in ten within 7%, soft ones worst, but no intensity was compared with a measurement."}, "notes": ["By symmetry, the optical modes are 5A1g + 11Eg, seen in Raman spectra alone; 5A2u + 10Eu, seen in infrared spectra alone; and 5A1u + 6A2g, seen in neither.", "Only a few kinds of bond are examined in naming a mode's motion, so it may also stretch others.", "The lines are at their harmonic, transverse frequencies. Stability away from Γ wasn't calculated. Intensities are areas, averaged over directions and for a mole of the formula as it's written. A relative one has the largest as 100, and is null where symmetry forbids the line. Brackets give the direction of the field that is absorbed. Only the main shares of the kinetic energy are given.", "The values leave out spin–orbit coupling.", "The remaining notes are on the crystal's structure and ground state.", "The gap in r²SCAN+rVV10 is typically 20 to 30% too narrow, by our tests."], "caution": "Some of these results are doubtful; see the notes after them.", "structure": {"cell": {"a": 8.983, "c": 12.519}, "sites": [["Hg", "18e", 0.358, 0, 0.25], ["B", "12c", 0, 0, 0.1149], ["O", "36f", 0.0768, 0.1761, 0.3855]], "relaxed_in": "r²SCAN+rVV10", "starting_structure": "a measured one from the Crystallography Open Database"}, "values": {"infrared_active_lines": 15, "strongest_line_cm-1": 1279, "its_intensity_km_per_mol": 3138, "total_intensity_km_per_mol": 7583, "highest_polar_longitudinal_frequency_cm-1": 1359, "lines": [{"frequency_cm-1": 53, "symmetry": "Eg", "relative_intensity": null, "raman_active": true, "kinetic_energy": "Hg 95%"}, {"frequency_cm-1": 55, "symmetry": "Eu (⊥ c)", "relative_intensity": 0, "raman_active": false, "kinetic_energy": "Hg 95%"}, {"frequency_cm-1": 66, "symmetry": "A1g", "relative_intensity": null, "raman_active": true, "kinetic_energy": "Hg 99%"}, {"frequency_cm-1": 67, "symmetry": "A2g", "relative_intensity": null, "raman_active": false, "kinetic_energy": "Hg 98%"}, {"frequency_cm-1": 73, "symmetry": "Eg", "relative_intensity": null, "raman_active": true, "kinetic_energy": "Hg 89%"}, {"frequency_cm-1": 84, "symmetry": "A1u", "relative_intensity": null, "raman_active": false, "kinetic_energy": "Hg 91%"}, {"frequency_cm-1": 85, "symmetry": "Eg", "relative_intensity": null, "raman_active": true, "kinetic_energy": "Hg 79%, O 19%"}, {"frequency_cm-1": 86, "symmetry": "A2u (∥ c)", "relative_intensity": 0, "raman_active": false, "kinetic_energy": "Hg 86%"}, {"frequency_cm-1": 86, "symmetry": "Eu (⊥ c)", "relative_intensity": 1, "raman_active": false, "kinetic_energy": "Hg 93%"}, {"frequency_cm-1": 106, "symmetry": "A2g", "relative_intensity": null, "raman_active": false, "kinetic_energy": "Hg 84%, O 16%"}, {"frequency_cm-1": 114, "symmetry": "A1u", "relative_intensity": null, "raman_active": false, "kinetic_energy": "O 75%, B 17%", "motion": "shifts BO₃ groups"}, {"frequency_cm-1": 143, "symmetry": "A2u (∥ c)", "relative_intensity": 7, "raman_active": false, "kinetic_energy": "O 70%, Hg 16%", "motion": "shifts BO₃ groups"}, {"frequency_cm-1": 165, "symmetry": "Eg", "relative_intensity": null, "raman_active": true, "kinetic_energy": "O 91%", "motion": "turns BO₃ groups"}, {"frequency_cm-1": 187, "symmetry": "Eu (⊥ c)", "relative_intensity": 0, "raman_active": false, "kinetic_energy": "O 97%", "motion": "turns BO₃ groups"}, {"frequency_cm-1": 188, "symmetry": "A1g", "relative_intensity": null, "raman_active": true, "kinetic_energy": "O 83%, B 16%", "motion": "shifts BO₃ groups"}, {"frequency_cm-1": 208, "symmetry": "Eg", "relative_intensity": null, "raman_active": true, "kinetic_energy": "O 89%", "motion": "turns BO₃ groups"}, {"frequency_cm-1": 225, "symmetry": "A2g", "relative_intensity": null, "raman_active": false, "kinetic_energy": "O 82%, B 16%", "motion": "shifts BO₃ groups"}, {"frequency_cm-1": 231, "symmetry": "Eu (⊥ c)", "relative_intensity": 2, "raman_active": false, "kinetic_energy": "O 93%", "motion": "turns BO₃ groups"}, {"frequency_cm-1": 317, "symmetry": "Eu (⊥ c)", "relative_intensity": 1, "raman_active": false, "kinetic_energy": "O 81%, B 19%", "motion": "shifts BO₃ groups"}, {"frequency_cm-1": 317, "symmetry": "Eg", "relative_intensity": null, "raman_active": true, "kinetic_energy": "O 81%, B 19%", "motion": "shifts BO₃ groups"}, {"frequency_cm-1": 358, "symmetry": "Eu (⊥ c)", "relative_intensity": 24, "raman_active": false, "kinetic_energy": "O 67%, Hg 17%, B 15%", "motion": "shifts BO₃ groups"}, {"frequency_cm-1": 377, "symmetry": "Eg", "relative_intensity": null, "raman_active": true, "kinetic_energy": "O 67%, B 19%", "motion": "shifts BO₃ groups"}, {"frequency_cm-1": 411, "symmetry": "A1g", "relative_intensity": null, "raman_active": true, "kinetic_energy": "O 96%", "motion": "turns BO₃ groups"}, {"frequency_cm-1": 451, "symmetry": "A1u", "relative_intensity": null, "raman_active": false, "kinetic_energy": "O 97%", "motion": "turns BO₃ groups"}, {"frequency_cm-1": 466, "symmetry": "A2g", "relative_intensity": null, "raman_active": false, "kinetic_energy": "O 82%, Hg 15%", "motion": "turns BO₃ groups"}, {"frequency_cm-1": 473, "symmetry": "A2u (∥ c)", "relative_intensity": 0, "raman_active": false, "kinetic_energy": "O 82%", "motion": "turns BO₃ groups"}, {"frequency_cm-1": 642, "symmetry": "A2u (∥ c)", "relative_intensity": 9, "raman_active": false, "kinetic_energy": "B 77%, O 23%", "motion": "bends BO₃ groups"}, {"frequency_cm-1": 651, "symmetry": "Eg", "relative_intensity": null, "raman_active": true, "kinetic_energy": "O 94%", "motion": "bends BO₃ groups"}, {"frequency_cm-1": 655, "symmetry": "Eu (⊥ c)", "relative_intensity": 5, "raman_active": false, "kinetic_energy": "O 95%", "motion": "bends BO₃ groups"}, {"frequency_cm-1": 664, "symmetry": "A1u", "relative_intensity": null, "raman_active": false, "kinetic_energy": "B 79%, O 21%", "motion": "bends BO₃ groups"}, {"frequency_cm-1": 688, "symmetry": "A2g", "relative_intensity": null, "raman_active": false, "kinetic_energy": "B 80%, O 20%", "motion": "bends BO₃ groups"}, {"frequency_cm-1": 692, "symmetry": "Eg", "relative_intensity": null, "raman_active": true, "kinetic_energy": "O 90%", "motion": "bends BO₃ groups"}, {"frequency_cm-1": 693, "symmetry": "Eu (⊥ c)", "relative_intensity": 5, "raman_active": false, "kinetic_energy": "O 92%", "motion": "bends BO₃ groups"}, {"frequency_cm-1": 707, "symmetry": "A1g", "relative_intensity": null, "raman_active": true, "kinetic_energy": "B 81%, O 19%", "motion": "bends BO₃ groups"}, {"frequency_cm-1": 929, "symmetry": "A1u", "relative_intensity": null, "raman_active": false, "kinetic_energy": "O 100%", "motion": "stretches B–O symmetrically"}, {"frequency_cm-1": 934, "symmetry": "A2u (∥ c)", "relative_intensity": 0, "raman_active": false, "kinetic_energy": "O 99%", "motion": "stretches B–O symmetrically"}, {"frequency_cm-1": 951, "symmetry": "A1g", "relative_intensity": null, "raman_active": true, "kinetic_energy": "O 100%", "motion": "stretches B–O symmetrically"}, {"frequency_cm-1": 953, "symmetry": "A2g", "relative_intensity": null, "raman_active": false, "kinetic_energy": "O 99%", "motion": "stretches B–O symmetrically"}, {"frequency_cm-1": 1258, "symmetry": "Eu (⊥ c)", "relative_intensity": 87, "raman_active": false, "kinetic_energy": "B 75%, O 25%", "motion": "stretches B–O antisymmetrically"}, {"frequency_cm-1": 1266, "symmetry": "Eg", "relative_intensity": null, "raman_active": true, "kinetic_energy": "B 72%, O 28%", "motion": "stretches B–O antisymmetrically"}, {"frequency_cm-1": 1279, "symmetry": "Eu (⊥ c)", "relative_intensity": 100, "raman_active": false, "kinetic_energy": "B 75%, O 25%", "motion": "stretches B–O antisymmetrically"}, {"frequency_cm-1": 1323, "symmetry": "Eg", "relative_intensity": null, "raman_active": true, "kinetic_energy": "B 71%, O 28%", "motion": "stretches B–O antisymmetrically"}]}, "ground_state": {"method": "r²SCAN+rVV10", "program": "dft", "energy_above_hull_meV_per_atom": 0, "magnetic_order": "none"}, "notes_on_the_results": {"notes": ["The second strongest line, at 1258 cm⁻¹, is 87% as strong as the strongest, so a small error could make them change places.", "The Born charges, as means over directions and each element's atoms, are 2.14 for Hg, 2.09 for B and −1.77 for O. A line's dipole needn't follow from the mean Born charges, since their principal values run from 1.66 to 2.86 for Hg, from 0.59 to 2.84 for B and from −2.65 to −0.98 for O.", "The remaining notes are on the crystal's structure and ground state.", "Learned potentials relaxed some other structures of this formula and put them higher, and DFT didn't calculate them, so one may still be lower."]}, "run_times": {"this_property": ["r²SCAN+rVV10 finite-difference Γ-point phonons with their ground state (22 atoms, 54 k-points): 62 s on 16 vCPUs (AMD EPYC).", "r²SCAN DFPT permittivity and Born charges with their ground state (22 atoms, 54 k-points, further k-points of its own for the field's response): 21 s on 16 vCPUs (AMD EPYC).", "Together these used 22 vCPU-minutes."]}}